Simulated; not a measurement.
{"material": "amorphous SiO₂/largely crystalline HfO₂ with an oxide layer of 75% Be and 25% Li", "family": "dipole layers between amorphous silica and largely crystalline hafnia", "design": {"dopant": "Li", "codopant": "Be", "share": 75}, "added_cations_1e14_per_cm2": {"Be": 5.44, "Li": 1.81}, "method": "Learned potentials made this structure. NEP89 quenched the two films, and PET-MAD relaxed them, and then, with every mass set to 25 u, melted the middle of the stack at 5000 K, held it at 3200 K for 4.5 ps, cooled it to 1400 K in 9 ps and then to 100 K, and relaxed it. r²SCAN at 500 eV (PAW, Γ point, dipole correction) then relaxed it for up to 12 steps, towards 0.12 eV/Å. Atoms tagged 0 stayed where the potentials put them, and those tagged 2 moved as one body. The undoped stacks' and crystalline oxides' values were calculated beforehand in the DFT code, with the same PAW files. A threshold shift is the vacuum step of a blank, which is the same stack with a layer of HfO₂, less this stack's.", "check_against_measurements": "This method missed its check: for six elements, differences between mean shifts were 0.32 V off, where 0.25 was allowed and predicting no change gives 0.44. That supports a large change's direction, and not its size. The other quantities are unchecked. No measured shift was compared for Be. No measured shift was compared for Li.", "limits": "There is no silicon channel, gate metal or fixed charge, and the layer was put at the interface by hand. The potentials have no explicit long-range electrostatics. PET-MAD's energies favour large dipoles more than r²SCAN's do, so it probably exaggerates differences between layers. The slab's free faces can set its gap. The melt's height is fixed by an assumed volume for each oxide, which the added thickness mostly repeats.", "note": "This is one small glass. Its step scatters from glass to glass by 0.6 to 1.2 V, depending on the layer, so only the mean of many is a prediction. A state's shares are as the DFT code divides it among the atoms, and another division would give other shares.", "zero_of_the_shifts": "The blank only adds HfO₂ to HfO₂, which should shift nothing, yet its vacuum step lies 0.26 ± 0.05 V from that of the stack with no layer, for an unknown cause. So the zero of these shifts is unsure by about that much, and those from the blank were mostly more negative than the measured ones. This layer's mean shift is negative from the blank and positive from the stack with no layer, so the calculation doesn't show which way it moves a threshold.", "threshold_shift_of_all_cells_V": {"mean": -0.21, "standard_error": 0.079, "cells": 128, "mean_from_the_stack_with_no_layer": 0.055}, "r2SCAN": {"vacuum_step_hafnia_less_silica_eV": -0.982, "slab_gap_eV": 4.426, "highest_filled_state_shares": {"Si": 0.0, "O": 0.94, "Hf": 0.02, "Be": 0.03, "Li": 0.0}, "lowest_empty_state_shares": {"Si": 0.0, "O": 0.44, "Hf": 0.54, "Be": 0.01, "Li": 0.01}, "threshold_shift_V": -0.712, "largest_force_left_eV_per_angstrom": 0.102, "dopants": {"Be": {"effective_coordination_number": 3.06, "oxygen_bond_angstrom": 1.566, "share_of_its_oxygens_on_Si": 0.27, "share_of_its_oxygens_on_Hf": 0.8}, "Li": {"effective_coordination_number": 2.99, "oxygen_bond_angstrom": 2.018, "share_of_its_oxygens_on_Si": 0.57, "share_of_its_oxygens_on_Hf": 0.71}}, "Si_O_Si_bridges": 40, "oxygens_on_one_Si": 16, "O_O_bonds": 0}, "structure_from_the_learned_potentials": {"cell_angstrom": [10.5, 10.5, 28.0], "elements": "Si O O O O O Si O O O O O Si Si O Si O O O Si O O O Si O Si Si Si O O Si Si O Si Si Si O O O Si Si O Si O O Si O O O O O Si O Si O O O O Si O Si O Si O O O O O O O O O O O O O O O Hf Hf O O O O O Hf Hf Hf Hf O O O O O O O Hf O Hf Hf O Hf O Hf Hf O O O O O Hf O O O O O O Hf O O O Hf O O Hf Hf O Hf O O Hf O Hf Hf O Hf O O O O O O Hf Hf O Be O Be Be O Be O Li Be O Be O Li O", "tags": "110111110011111110000100100001110110001000001000001010101010001011100111111222121221212111212211212222212221112112122112121111122212212211122211111111111111111", "positions_angstrom": [[7.03, 1.568, 12.898], [3.434, 7.042, 13.94], [5.498, 1.942, 8.004], [5.196, 9.339, 11.85], [6.704, 2.902, 13.706], [3.66, 8.042, 9.987], [2.539, 6.934, 9.664], [3.185, 4.56, 14.771], [8.62, 5.064, 6.904], [3.021, 6.167, 8.21], [3.839, 1.562, 10.103], [1.141, 5.663, 13.628], [5.084, 8.224, 10.747], [9.548, 2.693, 11.655], [5.464, 6.743, 11.334], [0.637, 8.801, 14.24], [7.797, 5.936, 12.107], [2.45, 4.68, 6.001], [6.457, 4.384, 8.233], [3.416, 8.642, 6.465], [3.221, 0.674, 7.644], [8.294, 5.9, 9.429], [1.993, 8.897, 7.261], [6.089, 3.212, 7.182], [2.046, 9.126, 15.098], [8.752, 9.887, 7.526], [2.376, 6.126, 6.696], [6.188, 8.374, 8.016], [5.011, 3.895, 6.178], [4.137, 3.197, 12.207], [0.976, 6.52, 12.187], [4.292, 1.672, 11.667], [9.232, 0.253, 6.227], [8.744, 5.449, 10.918], [2.456, 5.984, 14.655], [0.744, 7.982, 7.788], [3.233, 3.182, 7.997], [9.786, 8.64, 7.699], [1.093, 7.609, 9.314], [7.53, 5.58, 8.02], [8.826, 3.444, 6.805], [0.48, 1.343, 7.844], [0.002, 1.269, 6.285], [3.533, 9.895, 5.435], [2.201, 6.241, 11.122], [3.462, 3.5, 6.397], [7.404, 2.807, 6.334], [4.726, 8.61, 7.398], [8.807, 0.345, 8.846], [3.287, 2.171, 5.491], [6.568, 7.876, 13.494], [3.953, 1.818, 8.546], [8.466, 1.59, 12.146], [2.821, 0.724, 6.038], [10.382, 3.456, 12.753], [9.991, 2.781, 5.878], [8.58, 3.819, 10.894], [9.069, 2.975, 8.347], [6.403, 6.487, 12.626], [6.768, 6.92, 7.598], [9.789, 1.638, 8.904], [0.836, 6.633, 6.858], [10.495, 0.883, 15.201], [7.237, 9.408, 7.352], [5.959, 1.514, 11.598], [10.314, 1.956, 10.398], [9.787, 0.197, 16.482], [3.229, 7.18, 5.784], [1.272, 0.677, 5.524], [10.178, 6.016, 11.362], [5.679, 5.566, 13.745], [6.182, 8.574, 9.592], [0.479, 4.106, 16.665], [0.427, 7.596, 17.851], [3.447, 3.367, 17.128], [10.108, 5.348, 22.516], [2.05, 5.354, 22.555], [7.619, 3.606, 20.747], [2.479, 1.631, 17.399], [0.902, 0.098, 22.136], [9.681, 2.232, 14.946], [10.145, 3.598, 20.559], [2.052, 8.847, 22.555], [8.687, 5.164, 15.225], [4.852, 5.36, 22.497], [2.254, 8.412, 17.178], [3.483, 8.852, 21.021], [9.991, 3.558, 18.312], [4.797, 3.633, 13.989], [6.268, 8.65, 18.474], [4.854, 1.859, 22.499], [8.867, 9.149, 18.931], [10.144, 7.1, 20.559], [4.893, 7.104, 20.538], [1.508, 10.146, 17.919], [8.827, 1.773, 18.884], [8.736, 5.356, 21.043], [3.55, 8.574, 18.866], [8.735, 1.856, 21.043], [0.903, 7.1, 22.138], [7.621, 7.108, 20.748], [6.144, 0.108, 22.131], [4.852, 8.857, 22.495], [5.094, 7.406, 14.934], [0.904, 3.599, 22.138], [2.364, 0.1, 20.737], [4.892, 3.603, 20.542], [4.126, 7.789, 16.666], [4.442, 1.895, 14.892], [1.984, 6.482, 16.1], [6.145, 3.607, 22.13], [0.814, 2.019, 18.453], [6.544, 0.022, 16.636], [7.292, 5.357, 22.56], [3.774, 0.107, 16.809], [2.367, 3.603, 20.74], [10.108, 8.856, 22.515], [10.163, 0.145, 18.423], [6.876, 0.18, 13.733], [2.054, 1.849, 22.555], [5.014, 9.499, 14.612], [6.145, 7.107, 22.127], [3.767, 1.709, 18.973], [0.071, 10.317, 13.957], [5.016, 7.007, 18.349], [7.759, 5.548, 16.972], [9.321, 5.501, 18.794], [3.484, 1.852, 21.023], [7.295, 1.859, 22.565], [7.617, 0.109, 20.749], [4.853, 3.641, 18.492], [7.292, 8.859, 22.561], [3.483, 5.355, 21.023], [5.305, 0.061, 18.158], [2.364, 7.103, 20.736], [8.735, 8.858, 21.042], [8.396, 7.46, 17.112], [1.613, 1.301, 15.468], [6.268, 5.159, 18.454], [4.892, 0.106, 20.542], [10.112, 1.849, 22.512], [10.143, 0.096, 20.556], [10.211, 4.106, 14.744], [3.358, 0.303, 14.588], [3.691, 5.427, 18.864], [7.618, 2.29, 18.01], [8.222, 3.532, 17.33], [10.184, 6.849, 18.969], [6.24, 10.451, 15.187], [6.035, 6.348, 16.357], [5.978, 9.376, 13.158], [10.202, 7.974, 15.213], [6.963, 2.714, 10.325], [9.87, 7.7, 16.643], [3.436, 0.706, 12.632], [7.764, 8.532, 18.054], [0.868, 8.045, 12.783], [2.312, 4.862, 17.04], [6.16, 2.024, 18.294]]}, "structure_after_r2SCAN": {"cell_angstrom": [10.5, 10.5, 28.0], "elements": "Si O O O O O Si O O O O O Si Si O Si O O O Si O O O Si O Si Si Si O O Si Si O Si Si Si O O O Si Si O Si O O Si O O O O O Si O Si O O O O Si O Si O Si O O O O O O O O O O O O O O O Hf Hf O O O O O Hf Hf Hf Hf O O O O O O O Hf O Hf Hf O Hf O Hf Hf O O O O O Hf O O O O O O Hf O O O Hf O O Hf Hf O Hf O O Hf O Hf Hf O Hf O O O O O O Hf Hf O Be O Be Be O Be O Li Be O Be O Li O", "tags": "110111110011111110000100100001110110001000001000001010101010001011100111111222121221212111212211212222212221112112122112121111122212212211122211111111111111111", "positions_angstrom": [[6.971, 1.336, 12.9], [3.357, 6.785, 13.839], [5.498, 1.942, 8.004], [5.183, 9.166, 11.885], [6.688, 2.679, 13.713], [3.666, 7.959, 10.016], [2.533, 6.883, 9.656], [3.181, 4.332, 14.744], [8.62, 5.064, 6.904], [3.021, 6.167, 8.21], [3.83, 1.49, 10.082], [1.123, 5.366, 13.497], [5.109, 8.11, 10.73], [9.428, 2.531, 11.626], [5.57, 6.616, 11.22], [0.499, 8.514, 14.114], [7.878, 5.814, 12.117], [2.45, 4.68, 6.001], [6.457, 4.384, 8.233], [3.416, 8.642, 6.465], [3.221, 0.674, 7.644], [8.278, 5.836, 9.436], [1.993, 8.897, 7.261], [6.089, 3.212, 7.182], [1.914, 8.829, 14.956], [8.752, 9.887, 7.526], [2.376, 6.126, 6.696], [6.188, 8.374, 8.016], [5.011, 3.895, 6.178], [4.054, 2.988, 12.233], [0.955, 6.249, 12.082], [4.206, 1.473, 11.665], [9.232, 0.253, 6.227], [8.719, 5.261, 10.876], [2.391, 5.71, 14.544], [0.744, 7.982, 7.788], [3.233, 3.182, 7.997], [9.786, 8.64, 7.699], [1.105, 7.6, 9.314], [7.53, 5.58, 8.02], [8.826, 3.444, 6.805], [0.48, 1.343, 7.844], [0.002, 1.269, 6.285], [3.533, 9.895, 5.435], [2.211, 6.07, 11.04], [3.462, 3.5, 6.397], [7.404, 2.807, 6.334], [4.726, 8.61, 7.398], [8.807, 0.345, 8.846], [3.287, 2.171, 5.491], [6.556, 7.655, 13.478], [3.953, 1.818, 8.546], [8.369, 1.385, 12.066], [2.821, 0.724, 6.038], [10.264, 3.279, 12.72], [9.991, 2.781, 5.878], [8.432, 3.642, 10.868], [9.069, 2.975, 8.347], [6.432, 6.303, 12.556], [6.768, 6.92, 7.598], [9.789, 1.638, 8.904], [0.836, 6.633, 6.858], [10.368, 0.585, 15.059], [7.237, 9.408, 7.352], [5.868, 1.293, 11.635], [10.302, 1.895, 10.401], [9.648, -0.097, 16.335], [3.229, 7.18, 5.784], [1.272, 0.677, 5.524], [10.226, 5.685, 11.205], [5.631, 5.334, 13.574], [6.172, 8.577, 9.589], [0.397, 3.715, 16.607], [0.233, 7.252, 17.71], [3.304, 2.964, 16.977], [9.922, 4.944, 22.364], [1.865, 4.95, 22.404], [7.433, 3.202, 20.596], [2.28, 1.266, 17.288], [0.717, -0.306, 21.984], [9.581, 1.954, 14.819], [9.96, 3.193, 20.407], [1.866, 8.443, 22.404], [8.6, 4.854, 15.169], [4.667, 4.956, 22.346], [2.086, 8.053, 17.018], [3.298, 8.448, 20.869], [9.817, 3.155, 18.189], [4.776, 3.386, 13.98], [6.072, 8.243, 18.354], [4.668, 1.455, 22.347], [8.678, 8.749, 18.774], [9.959, 6.696, 20.408], [4.708, 6.7, 20.387], [1.34, 9.782, 17.755], [8.645, 1.364, 18.73], [8.55, 4.951, 20.892], [3.358, 8.195, 18.715], [8.55, 1.451, 20.891], [0.718, 6.696, 21.986], [7.435, 6.703, 20.596], [5.958, -0.296, 21.979], [4.667, 8.453, 22.343], [5.021, 7.101, 14.837], [0.719, 3.195, 21.986], [2.179, -0.304, 20.586], [4.707, 3.199, 20.391], [3.978, 7.437, 16.52], [4.406, 1.576, 14.747], [1.808, 6.163, 15.964], [5.96, 3.202, 21.979], [0.633, 1.615, 18.374], [6.461, -0.356, 16.617], [7.107, 4.953, 22.408], [3.634, -0.215, 16.671], [2.182, 3.199, 20.589], [9.922, 8.452, 22.363], [9.988, -0.257, 18.277], [6.844, -0.046, 13.747], [1.869, 1.445, 22.404], [4.952, 9.223, 14.557], [5.96, 6.703, 21.976], [3.59, 1.314, 18.832], [-0.079, 10.02, 13.815], [4.829, 6.605, 18.208], [7.596, 5.174, 16.882], [9.146, 5.124, 18.632], [3.299, 1.448, 20.872], [7.11, 1.455, 22.414], [7.432, -0.295, 20.597], [4.694, 3.244, 18.35], [7.107, 8.454, 22.41], [3.298, 4.95, 20.871], [5.112, -0.321, 18.067], [2.179, 6.698, 20.584], [8.55, 8.454, 20.89], [8.202, 7.105, 16.943], [1.492, 0.98, 15.323], [6.09, 4.781, 18.348], [4.706, -0.299, 20.39], [9.927, 1.445, 22.36], [9.958, -0.308, 20.405], [10.135, 3.834, 14.694], [3.276, -0.002, 14.477], [3.5, 5.031, 18.706], [7.447, 1.876, 17.846], [8.048, 3.141, 17.195], [9.988, 6.484, 18.819], [6.146, 10.184, 15.166], [5.85, 5.903, 16.218], [5.961, 9.147, 13.18], [10.068, 7.674, 15.08], [6.871, 2.427, 10.322], [9.688, 7.35, 16.491], [3.298, 0.466, 12.529], [7.557, 8.183, 17.883], [0.752, 7.759, 12.667], [2.216, 4.514, 16.916], [5.988, 1.645, 18.174]]}, "run_times": ["melt and quench of 2 cells with the learned potential PET-MAD, 64 runs (159 atoms): 2,230 to 5,603 s each on 4 vCPUs (AMD EPYC, Intel Xeon).", "r²SCAN relaxation, 128 runs (159 atoms): 107 to 1,411 s each on 16 vCPUs (AMD EPYC, Intel Xeon).", "HSE06 single point, 4 runs (159 atoms): 487 to 757 s each on 16 vCPUs (AMD EPYC, Intel Xeon)."]}